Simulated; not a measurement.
{"material": "amorphous SiO₂/largely crystalline HfO₂ with an oxide layer of 75% Tm and 25% Po", "family": "dipole layers between amorphous silica and largely crystalline hafnia", "design": {"dopant": "Po", "codopant": "Tm", "share": 75}, "added_cations_1e14_per_cm2": {"Po": 1.81, "Tm": 5.44}, "method": "Learned potentials made this structure. NEP89 quenched the two films, and PET-MAD relaxed them, and then, with every mass set to 25 u, melted the middle of the stack at 5000 K, held it at 3200 K for 4.5 ps, cooled it to 1400 K in 9 ps and then to 100 K, and relaxed it. r²SCAN in our DFT code at 500 eV (PAW, Γ point, dipole correction) then relaxed it for up to 12 steps, towards 0.12 eV/Å. Atoms tagged 0 stayed where the potentials put them, and those tagged 2 moved as one body. The undoped stacks' and crystalline oxides' values were calculated beforehand in our DFT code, with the same PAW files. A threshold shift is the vacuum step of a blank, which is the same stack with a layer of HfO₂, less this stack's. The learned potential is poor for open 4f shells, so it melted Lu in place of Tm, and only the DFT relaxation tells the two apart. There Tm is trivalent, with its 4f electrons held in the core, so their levels are left out of the gap.", "check_against_measurements": "This method missed its check: for six elements, differences between mean shifts were 0.32 V off, where 0.25 was allowed and predicting no change gives 0.44. That supports a large change's direction, and not its size. The other quantities are unchecked. No measured shift was compared for Po. No measured shift was compared for Tm.", "limits": "There is no silicon channel, gate metal or fixed charge, and the layer was put at the interface by hand. The potentials have no explicit long-range electrostatics. PET-MAD's energies favour large dipoles more than r²SCAN's do, so it probably exaggerates differences between layers. The slab's free faces can set its gap. The melt's height is fixed by an assumed volume for each oxide, which the added thickness mostly repeats.", "note": "This is one small glass. Its step scatters from glass to glass by 0.6 to 1.2 V, depending on the layer, so only the mean of many is a prediction. A state's shares are as our DFT code divides it among the atoms, and another division would give other shares.", "caution": "Some of these results are doubtful; see the notes after them.", "zero_of_the_shifts": "The blank only adds HfO₂ to HfO₂, which should shift nothing, yet its vacuum step lies 0.26 ± 0.05 V from that of the stack with no layer, for an unknown cause. So the zero of these shifts is unsure by about that much, and those from the blank were mostly more negative than the measured ones.", "threshold_shift_of_all_cells_V": {"mean": -0.529, "standard_error": 0.073, "cells": 125, "mean_from_the_stack_with_no_layer": -0.262}, "r2SCAN": {"vacuum_step_hafnia_less_silica_eV": -0.663, "slab_gap_eV": 3.28, "highest_filled_state_shares": {"O": 0.94, "Si": 0.0, "Hf": 0.06, "Tm": 0.0, "Po": 0.0}, "lowest_empty_state_shares": {"O": 0.49, "Si": 0.01, "Hf": 0.03, "Tm": 0.01, "Po": 0.45}, "threshold_shift_V": -1.178, "largest_force_left_eV_per_angstrom": 0.086, "dopants": {"Po": {"effective_coordination_number": 3.51, "oxygen_bond_angstrom": 2.055, "share_of_its_oxygens_on_Si": 0.29, "share_of_its_oxygens_on_Hf": 0.57}, "Tm": {"effective_coordination_number": 5.51, "oxygen_bond_angstrom": 2.238, "share_of_its_oxygens_on_Si": 0.32, "share_of_its_oxygens_on_Hf": 0.68}}, "Si_O_Si_bridges": 42, "oxygens_on_one_Si": 12, "O_O_bonds": 0}, "structure_from_the_learned_potentials": {"cell_angstrom": [10.5, 10.5, 30.0], "elements": "O Si O Si O O Si Si O Si O Si O O O O Si O O O O Si Si O O O Si O O O O O Si O O O O Si O O O O Si O O Si Si Si O O O Si O O Si O O O O O O Si Si O O O O O Si Si Si Si O Hf O O Hf O O O Hf Hf O O O Hf O Hf O Hf O O Hf O O O O Hf O O O O O Hf Hf O O Hf Hf O O Hf Hf O Hf O O Hf O O O O O O O O Hf O Hf O Hf O O O O O O Hf O O O Hf Hf Hf Tm Tm Tm O O O O Tm O O O Tm O Tm O O O Po O O Po", "tags": "001110000111110001010111100110010101011101101011111100110110000000000011112222222112121111212222121111112121222222222121111222211122121211112111111111111111111111111", "positions_angstrom": [[10.264, 2.8, 5.754], [2.263, 7.018, 7.298], [10.204, 0.501, 15.109], [5.196, 3.15, 15.16], [4.48, 7.891, 13.45], [3.798, 2.827, 8.543], [10.419, 5.594, 7.794], [8.931, 3.667, 6.263], [3.517, 6.931, 6.295], [10.268, 6.197, 17.475], [5.289, 1.509, 10.321], [3.826, 2.139, 10.045], [0.192, 4.234, 11.57], [0.133, 0.348, 11.118], [2.628, 7.058, 8.879], [5.298, 7.05, 8.119], [6.586, 6.3, 8.711], [3.958, 9.939, 16.873], [7.691, 7.498, 8.776], [8.837, 6.533, 10.914], [1.378, 5.684, 7.115], [3.748, 3.943, 12.644], [9.05, 10.243, 11.111], [9.091, 2.703, 10.305], [2.608, 1.046, 10.283], [4.754, 1.205, 6.602], [3.985, 2.627, 6.939], [7.835, 0.421, 10.229], [4.697, 5.243, 12.655], [5.816, 10.239, 8.572], [1.142, 0.468, 6.384], [5.868, 8.498, 15.617], [9.658, 3.0, 8.824], [6.566, 6.899, 12.322], [2.437, 2.69, 6.39], [4.33, 2.911, 13.739], [10.167, 6.987, 8.57], [7.47, 5.841, 11.419], [4.152, 7.176, 10.942], [8.503, 10.056, 12.643], [7.506, 3.908, 5.476], [2.152, 8.965, 10.848], [6.197, 0.146, 10.129], [3.308, 9.922, 7.694], [9.337, 2.532, 13.015], [5.055, 7.336, 6.532], [1.484, 10.353, 10.279], [9.062, 7.5, 9.626], [6.478, 5.594, 10.161], [5.864, 9.634, 11.325], [9.411, 8.89, 10.288], [1.081, 5.335, 12.333], [1.452, 8.335, 6.79], [1.031, 9.946, 8.791], [2.631, 7.446, 10.455], [3.605, 3.294, 11.17], [5.306, 8.948, 6.308], [1.679, 6.419, 11.292], [7.974, 4.451, 12.057], [5.923, 6.235, 5.666], [10.247, 4.506, 8.976], [1.723, 9.815, 7.369], [6.281, 4.722, 6.238], [6.855, 5.044, 7.727], [4.933, 3.802, 6.31], [8.547, 2.899, 7.646], [9.44, 5.187, 6.573], [0.447, 2.175, 8.239], [0.943, 2.064, 6.669], [4.836, 10.209, 7.267], [4.868, 6.807, 12.335], [9.276, 3.482, 11.731], [8.997, 2.514, 18.799], [9.68, 1.1, 17.241], [0.659, 6.37, 24.46], [0.654, 8.812, 24.522], [9.408, 2.424, 24.099], [2.404, 6.42, 22.501], [4.154, 6.369, 24.458], [2.406, 1.172, 22.517], [2.404, 7.666, 24.09], [2.949, 1.166, 16.898], [6.793, 3.291, 14.736], [9.405, 9.144, 22.708], [7.979, 10.402, 16.884], [5.907, 2.424, 24.099], [4.09, 10.441, 20.859], [5.643, 1.133, 20.367], [1.639, 7.159, 15.29], [2.041, 6.046, 20.031], [5.902, 6.424, 22.501], [2.022, 2.586, 15.609], [0.658, 5.007, 22.983], [2.405, 3.89, 22.702], [7.656, 8.812, 24.524], [0.656, 3.569, 24.518], [7.553, 0.25, 20.766], [9.405, 7.668, 24.092], [4.094, 2.612, 20.961], [9.738, 7.587, 16.797], [6.468, 7.93, 18.415], [1.12, 0.881, 17.614], [3.55, 1.867, 18.694], [9.597, 6.782, 20.523], [4.156, 10.259, 23.0], [0.816, 7.628, 20.27], [9.408, 6.42, 22.505], [9.788, 1.287, 20.426], [7.657, 10.26, 23.002], [5.907, 3.895, 22.704], [7.657, 1.127, 24.476], [2.406, 2.422, 24.1], [0.656, 10.259, 23.0], [9.409, 3.89, 22.7], [7.659, 5.006, 22.981], [0.659, 1.125, 24.476], [4.154, 8.81, 24.52], [7.759, 4.176, 18.927], [4.157, 1.124, 24.475], [6.3, 2.862, 19.464], [4.044, 5.481, 20.737], [9.492, 10.412, 18.954], [9.009, 2.553, 15.979], [5.907, 9.148, 22.712], [7.659, 3.569, 24.514], [5.906, 1.176, 22.517], [5.905, 7.666, 24.09], [9.268, 5.812, 18.721], [7.672, 9.521, 18.992], [0.794, 0.036, 20.924], [4.155, 5.006, 22.983], [2.405, 9.145, 22.709], [7.751, 5.239, 20.742], [9.407, 1.171, 22.519], [7.492, 4.832, 17.005], [7.654, 6.372, 24.454], [1.258, 6.342, 18.064], [2.438, 1.334, 20.442], [0.554, 5.138, 20.865], [2.481, 10.487, 14.904], [4.155, 3.567, 24.516], [8.469, 4.424, 15.404], [5.932, 10.357, 16.426], [4.424, 3.886, 19.437], [3.48, 8.41, 15.383], [5.934, 6.58, 16.868], [6.169, 6.766, 20.305], [10.303, 5.039, 16.333], [4.597, 4.456, 15.915], [5.858, 5.292, 18.807], [8.031, 8.031, 20.411], [6.471, 9.094, 13.247], [4.928, 1.813, 16.107], [2.829, 4.61, 18.559], [8.4, 6.35, 14.728], [2.542, 5.285, 16.504], [6.048, 0.151, 18.619], [8.255, 1.299, 14.309], [2.272, 4.492, 13.093], [3.877, 6.867, 16.748], [0.844, 2.478, 20.295], [10.16, 7.538, 14.718], [0.096, 5.957, 13.426], [6.427, 0.296, 14.478], [1.283, 1.396, 14.132]]}, "structure_after_r2SCAN": {"cell_angstrom": [10.5, 10.5, 30.0], "elements": "O Si O Si O O Si Si O Si O Si O O O O Si O O O O Si Si O O O Si O O O O O Si O O O O Si O O O O Si O O Si Si Si O O O Si O O Si O O O O O O Si Si O O O O O Si Si Si Si O Hf O O Hf O O O Hf Hf O O O Hf O Hf O Hf O O Hf O O O O Hf O O O O O Hf Hf O O Hf Hf O O Hf Hf O Hf O O Hf O O O O O O O O Hf O Hf O Hf O O O O O O Hf O O O Hf Hf Hf Tm Tm Tm O O O O Tm O O O Tm O Tm O O O Po O O Po", "tags": "001110000111110001010111100110010101011101101011111100110110000000000011112222222112121111212222121111112121222222222121111222211122121211112111111111111111111111111", "positions_angstrom": [[10.264, 2.8, 5.754], [2.263, 7.018, 7.298], [10.494, 0.515, 14.943], [5.471, 3.15, 14.969], [4.556, 7.903, 13.32], [3.798, 2.827, 8.543], [10.419, 5.594, 7.794], [8.931, 3.667, 6.263], [3.517, 6.931, 6.295], [10.537, 6.282, 17.2], [5.322, 1.521, 10.319], [3.854, 2.132, 10.033], [0.366, 4.164, 11.475], [0.179, 0.358, 11.098], [2.628, 7.058, 8.879], [5.298, 7.05, 8.119], [6.586, 6.3, 8.711], [4.146, 9.983, 16.699], [7.691, 7.498, 8.776], [8.912, 6.57, 10.899], [1.378, 5.684, 7.115], [3.862, 3.949, 12.579], [9.091, 10.27, 11.069], [9.119, 2.699, 10.309], [2.651, 1.026, 10.272], [4.754, 1.205, 6.602], [3.985, 2.627, 6.939], [7.863, 0.454, 10.206], [4.79, 5.257, 12.541], [5.816, 10.239, 8.572], [1.142, 0.468, 6.384], [6.052, 8.556, 15.371], [9.658, 3.0, 8.824], [6.646, 6.9, 12.258], [2.437, 2.69, 6.39], [4.538, 2.903, 13.592], [10.167, 6.987, 8.57], [7.566, 5.842, 11.394], [4.22, 7.172, 10.842], [8.593, 10.057, 12.603], [7.506, 3.908, 5.476], [2.181, 8.956, 10.837], [6.227, 0.158, 10.111], [3.308, 9.922, 7.694], [9.5, 2.588, 13.017], [5.055, 7.336, 6.532], [1.52, 10.348, 10.267], [9.072, 7.53, 9.603], [6.565, 5.554, 10.149], [5.912, 9.602, 11.257], [9.427, 8.932, 10.221], [1.177, 5.274, 12.315], [1.452, 8.335, 6.79], [1.031, 9.946, 8.791], [2.675, 7.443, 10.45], [3.604, 3.308, 11.123], [5.306, 8.948, 6.308], [1.756, 6.433, 11.348], [8.132, 4.489, 12.065], [5.923, 6.235, 5.666], [10.247, 4.506, 8.976], [1.723, 9.815, 7.369], [6.281, 4.722, 6.238], [6.855, 5.044, 7.727], [4.933, 3.802, 6.31], [8.547, 2.899, 7.646], [9.44, 5.187, 6.573], [0.447, 2.175, 8.239], [0.943, 2.064, 6.669], [4.836, 10.209, 7.267], [4.957, 6.821, 12.228], [9.411, 3.486, 11.706], [9.294, 2.559, 18.552], [9.97, 1.202, 17.008], [0.951, 6.412, 24.155], [0.946, 8.854, 24.216], [9.701, 2.466, 23.794], [2.697, 6.462, 22.196], [4.447, 6.411, 24.153], [2.698, 1.214, 22.212], [2.697, 7.708, 23.785], [3.193, 1.232, 16.685], [7.059, 3.214, 14.536], [9.698, 9.186, 22.403], [8.206, 10.663, 16.431], [6.2, 2.466, 23.794], [4.373, 10.508, 20.558], [5.928, 1.197, 20.084], [1.805, 7.204, 14.944], [2.332, 6.098, 19.717], [6.195, 6.466, 22.196], [2.242, 2.698, 15.445], [0.95, 5.049, 22.678], [2.698, 3.932, 22.397], [7.949, 8.854, 24.218], [0.949, 3.611, 24.213], [7.841, 0.275, 20.487], [9.698, 7.71, 23.787], [4.392, 2.685, 20.674], [10.012, 7.705, 16.565], [6.785, 7.958, 18.074], [1.402, 0.994, 17.486], [3.864, 1.931, 18.437], [9.877, 6.802, 20.229], [4.448, 10.301, 22.694], [1.075, 7.664, 19.942], [9.701, 6.462, 22.199], [10.084, 1.311, 20.147], [7.95, 10.302, 22.697], [6.2, 3.937, 22.399], [7.95, 1.169, 24.171], [2.699, 2.464, 23.794], [0.948, 10.301, 22.695], [9.702, 3.932, 22.395], [7.952, 5.048, 22.676], [0.952, 1.167, 24.171], [4.446, 8.852, 24.215], [8.038, 4.206, 18.6], [4.45, 1.166, 24.17], [6.58, 2.896, 19.138], [4.348, 5.542, 20.416], [9.724, 10.435, 18.627], [9.417, 2.684, 15.744], [6.2, 9.19, 22.407], [7.952, 3.611, 24.209], [6.199, 1.218, 22.212], [6.198, 7.708, 23.785], [9.536, 5.853, 18.418], [7.951, 9.525, 18.764], [1.082, 0.06, 20.595], [4.448, 5.048, 22.678], [2.697, 9.187, 22.404], [8.031, 5.268, 20.43], [9.699, 1.213, 22.213], [7.796, 4.782, 16.678], [7.947, 6.414, 24.149], [1.541, 6.387, 17.752], [2.711, 1.387, 20.147], [0.846, 5.195, 20.542], [2.728, 10.615, 14.672], [4.448, 3.609, 24.21], [8.774, 4.447, 15.042], [6.119, 10.386, 16.236], [4.712, 3.929, 19.127], [3.603, 8.464, 15.214], [6.227, 6.563, 16.502], [6.439, 6.778, 19.989], [10.552, 5.182, 16.007], [4.923, 4.5, 15.674], [6.147, 5.332, 18.468], [8.298, 8.06, 20.147], [6.57, 9.097, 13.196], [5.167, 1.868, 15.964], [3.096, 4.636, 18.26], [8.434, 6.486, 14.645], [2.779, 5.284, 16.199], [6.342, 0.163, 18.363], [8.401, 1.253, 14.291], [2.397, 4.492, 13.104], [4.124, 6.866, 16.448], [1.116, 2.529, 20.083], [10.29, 7.523, 14.513], [0.07, 5.764, 13.379], [6.49, 0.368, 14.28], [1.483, 1.504, 13.998]]}, "notes_on_the_results": {"known_limit": "Where our DFT code holds a lanthanide's 4f shell in the core, it uses pslibrary's PAW files with an added f projector. That projector was set by agreement with VASP, so a repeat in VASP isn't wholly independent. "}, "run_times": ["melt and quench of 2 cells with the learned potential PET-MAD, 64 runs (165 atoms): 2,279 to 7,648 s each on 4 vCPUs (AMD EPYC, Intel Xeon).", "r²SCAN relaxation in our DFT code, 127 runs (165 atoms): 363 to 1,879 s each on 16 vCPUs (AMD EPYC, Intel Xeon).", "HSE06 single point in our DFT code, 4 runs (165 atoms): 775 to 1,304 s each on 16 vCPUs (AMD EPYC, Intel Xeon)."]}